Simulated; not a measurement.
{"formula": "BaNd2CuO5", "space_group": "P4/mbm", "property": "magnetic order and moments", "units": {"net spin moment": "μB per formula unit", "spin moment of Cu": "μB"}, "notes": ["An atom's calculated moment is the spin within a sphere whose radius is about 0.4 of its shortest bond. That isn't what is measured: in an ionic crystal it leaves out part of the ion's spin, a tenth in one test. So no difference from a measured moment is worked out.", "The measured volume is a single paper's, mostly at room temperature, and other papers' can differ from it by 1 or 2%.", "A ground state's magnetic order is among collinear orders.", "A ground state's net spin moment is of the spins alone.", "A ground state's spin moment of Cu is of the spin within an atomic sphere.", "A hybrid's magnetic order is among a few collinear orders from r²SCAN's search.", "The starting structure is a measured one from the Crystallography Open Database, with 18 atoms in the primitive cell.", "Our PAW files hold the 4f electrons of Nd in the core, as those of a trivalent ion, so its 4f moments and levels are left out unless a method treats that shell by name.", "The ground states with a U are in r²SCAN+U (U = 3 eV on Cu).", "Each ground state has the lowest of a few collinear magnetic orders, which needn't be the real crystal's.", "A method without structure_from relaxed the crystal itself. Its time sums all of its runs on this crystal, with any search of magnetic orders. A method with structure_from starts from that ground state, whose runs its time leaves out, and so does one with relaxed_again_from, which then relaxes the crystal by its own method. Runs on elements and free atoms, which many crystals share, are mostly left out too. Machines differ, so like runs' times can differ severalfold. K-points are counted before symmetry."], "calculated": {"the local density approximation": [{"method": "LDA", "program": "dft", "qualified_as": {"magnetic order": "undecided", "net spin moment": "in its own antiferromagnetic order"}, "values": {"magnetic order": "antiferromagnetic", "net spin moment": 0.0, "spin moment of Cu": 0.53}, "volume_above_measured_percent": -4.4, "vCPU_hours": 1.2, "longest_run": "LDA single point (36 atoms, 32 k-points, spin-polarised, light settings): 85 s on 4 vCPUs (Intel Xeon)"}], "GGAs": [{"method": "BLYP", "program": "dft", "qualified_as": {"magnetic order": "undecided", "net spin moment": "in its own antiferromagnetic order"}, "values": {"magnetic order": "antiferromagnetic", "net spin moment": 0.0, "spin moment of Cu": 0.54}, "volume_above_measured_percent": 6.9, "vCPU_hours": 1.2, "longest_run": "BLYP single point (36 atoms, 32 k-points, spin-polarised, light settings): 75 s on 4 vCPUs (Intel Xeon)"}, {"method": "PBE", "program": "dft", "qualified_as": {"magnetic order": "undecided", "net spin moment": "in its own antiferromagnetic order"}, "values": {"magnetic order": "antiferromagnetic", "net spin moment": 0.0, "spin moment of Cu": 0.55}, "volume_above_measured_percent": 2.8, "vCPU_hours": 1.1, "longest_run": "PBE single point (36 atoms, 32 k-points, spin-polarised, light settings): 94 s on 4 vCPUs (Intel Xeon)"}, {"method": "PBEsol", "program": "dft", "qualified_as": {"magnetic order": "undecided", "net spin moment": "in its own antiferromagnetic order"}, "values": {"magnetic order": "antiferromagnetic", "net spin moment": 0.0, "spin moment of Cu": 0.54}, "volume_above_measured_percent": -1.6, "vCPU_hours": 0.97, "longest_run": "PBEsol single point (36 atoms, 32 k-points, spin-polarised, light settings): 1.9 min on 4 vCPUs (Intel Xeon)"}, {"method": "revPBE", "program": "dft", "qualified_as": {"magnetic order": "undecided", "net spin moment": "in its own antiferromagnetic order"}, "values": {"magnetic order": "antiferromagnetic", "net spin moment": 0.0, "spin moment of Cu": 0.55}, "volume_above_measured_percent": 5.1, "vCPU_hours": 0.85, "longest_run": "revPBE single point (36 atoms, 24 k-points, spin-polarised, light settings): 65 s on 4 vCPUs (Intel Xeon)"}, {"method": "RPBE", "program": "dft", "qualified_as": {"magnetic order": "undecided", "net spin moment": "in its own antiferromagnetic order"}, "values": {"magnetic order": "antiferromagnetic", "net spin moment": 0.0, "spin moment of Cu": 0.55}, "volume_above_measured_percent": 6.0, "vCPU_hours": 1.3, "longest_run": "RPBE relaxation (18 atoms, 72 k-points, spin-polarised, 7 steps): 90 s on 16 vCPUs (Intel Xeon)"}], "GGAs with dispersion forces": [{"method": "PBE+D3", "program": "dft", "qualified_as": {"magnetic order": "undecided", "net spin moment": "in its own antiferromagnetic order"}, "values": {"magnetic order": "antiferromagnetic", "net spin moment": 0.0, "spin moment of Cu": 0.55}, "volume_above_measured_percent": 0.4, "vCPU_hours": 0.91, "longest_run": "PBE+D3 relaxation (18 atoms, 72 k-points, spin-polarised, 6 steps): 46 s on 16 vCPUs (Intel Xeon)"}, {"method": "revPBE+D3", "program": "dft", "qualified_as": {"magnetic order": "undecided"}, "values": {"magnetic order": "ferromagnetic", "net spin moment": 1.0, "spin moment of Cu": 0.55}, "volume_above_measured_percent": 0.6, "vCPU_hours": 1.1, "longest_run": "revPBE+D3 relaxation (18 atoms, 72 k-points, spin-polarised, 7 steps): 88 s on 16 vCPUs (Intel Xeon)"}], "meta-GGAs": [{"method": "r²SCAN", "program": "dft", "qualified_as": {"magnetic order": "undecided"}, "values": {"magnetic order": "ferromagnetic", "net spin moment": 1.0, "spin moment of Cu": 0.61}, "volume_above_measured_percent": 0.6, "vCPU_hours": 1.1, "longest_run": "r²SCAN single point (36 atoms, 72 k-points, spin-polarised): 70 s on 16 vCPUs (Intel Xeon)"}, {"method": "r²SCAN+D3", "program": "dft", "qualified_as": {"magnetic order": "undecided"}, "values": {"magnetic order": "ferromagnetic", "net spin moment": 1.0, "spin moment of Cu": 0.61}, "volume_above_measured_percent": -0.4, "vCPU_hours": 0.58, "longest_run": "r²SCAN+D3 single point (36 atoms, 16 k-points, spin-polarised, light settings): 57 s on 4 vCPUs (Intel Xeon)"}, {"method": "r²SCAN+D4", "program": "dft", "qualified_as": {"magnetic order": "undecided"}, "values": {"magnetic order": "ferromagnetic", "net spin moment": 1.0, "spin moment of Cu": 0.61}, "volume_above_measured_percent": -0.1, "vCPU_hours": 0.82, "longest_run": "r²SCAN+D4 single point (36 atoms, 18 k-points, spin-polarised, light settings): 40 s on 4 vCPUs (Intel Xeon)"}, {"method": "r²SCAN+rVV10", "program": "dft", "qualified_as": {"magnetic order": "undecided"}, "values": {"magnetic order": "ferromagnetic", "net spin moment": 1.0, "spin moment of Cu": 0.61}, "volume_above_measured_percent": -0.5, "vCPU_hours": 1.1, "longest_run": "r²SCAN+rVV10 single point with band energies (18 atoms, 144 k-points, bands at 44 k-points, spin-polarised): 49 s on 16 vCPUs (Intel Xeon)"}], "functionals with a Hubbard U": [{"method": "r²SCAN+U", "program": "dft", "qualified_as": {"magnetic order": "undecided"}, "values": {"magnetic order": "ferromagnetic", "net spin moment": 1.0, "spin moment of Cu": 0.63}, "volume_above_measured_percent": 0.7, "vCPU_hours": 0.85, "longest_run": "r²SCAN+U single point with band energies (18 atoms, 144 k-points, bands at 44 k-points, spin-polarised): 55 s on 16 vCPUs (Intel Xeon)"}], "hybrid functionals": [{"method": "B3LYP", "program": "dft", "qualified_as": {"magnetic order": "undecided"}, "values": {"magnetic order": "ferromagnetic", "net spin moment": 1.0, "spin moment of Cu": 0.65}, "volume_above_measured_percent": 3.9, "vCPU_hours": 23, "longest_run": "B3LYP relaxation (36 atoms, 18 k-points, spin-polarised, 5 steps): 22 min on 32 vCPUs (Intel Xeon)"}, {"method": "HSE06", "program": "dft", "qualified_as": {"magnetic order": "undecided"}, "values": {"magnetic order": "ferromagnetic", "net spin moment": 1.0, "spin moment of Cu": 0.69}, "volume_above_measured_percent": 0.2, "vCPU_hours": 16, "longest_run": "HSE06 relaxation (36 atoms, 18 k-points, spin-polarised, 4 steps): 12 min on 32 vCPUs (Intel Xeon)"}, {"method": "HSE06+D3", "program": "dft", "qualified_as": {"magnetic order": "undecided"}, "values": {"magnetic order": "ferromagnetic", "net spin moment": 1.0, "spin moment of Cu": 0.68}, "volume_above_measured_percent": -2.9, "vCPU_hours": 21, "longest_run": "HSE06+D3 relaxation (18 atoms, 36 k-points, spin-polarised, 6 steps): 14 min on 16 vCPUs (Intel Xeon)"}, {"method": "HSEsol", "program": "dft", "qualified_as": {"magnetic order": "undecided"}, "values": {"magnetic order": "ferromagnetic", "net spin moment": 1.0, "spin moment of Cu": 0.68}, "volume_above_measured_percent": -2.6, "vCPU_hours": 17, "longest_run": "HSEsol relaxation (36 atoms, 18 k-points, spin-polarised, 5 steps): 12 min on 32 vCPUs (Intel Xeon)"}, {"method": "PBE0", "program": "dft", "qualified_as": {"magnetic order": "undecided"}, "values": {"magnetic order": "ferromagnetic", "net spin moment": 1.0, "spin moment of Cu": 0.69}, "volume_above_measured_percent": 0.3, "vCPU_hours": 14, "longest_run": "PBE0 relaxation (36 atoms, 18 k-points, spin-polarised, 4 steps): 9.8 min on 32 vCPUs (Intel Xeon)"}, {"method": "r²SCAN0", "program": "dft", "qualified_as": {"magnetic order": "undecided"}, "values": {"magnetic order": "ferromagnetic", "net spin moment": 1.0, "spin moment of Cu": 0.73}, "volume_above_measured_percent": -0.7, "vCPU_hours": 20, "longest_run": "r²SCAN0 relaxation (18 atoms, 36 k-points, spin-polarised, 5 steps): 13 min on 16 vCPUs (AMD EPYC)"}, {"method": "r²SCANh", "program": "dft", "qualified_as": {"magnetic order": "undecided"}, "values": {"magnetic order": "ferromagnetic", "net spin moment": 1.0, "spin moment of Cu": 0.66}, "volume_above_measured_percent": 0.1, "vCPU_hours": 17, "longest_run": "r²SCANh relaxation (18 atoms, 36 k-points, spin-polarised, 5 steps): 11 min on 16 vCPUs (Intel Xeon)"}]}}